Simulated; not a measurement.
{"formula": "SnO2", "space_group": "I4/m", "property": "elastic stiffness", "method": {"name": "r²SCAN, from the stresses under strains of about 1% with the atoms relaxed, at 0 K", "program": "dft", "known_error": "In our tests of r²SCAN on semiconductors and insulators without moments, the bulk modulus was typically 6% from the measured one (167 crystals), and the shear modulus 4%, mostly too high (57)."}, "notes": ["The constants are the independent ones, in Voigt's notation, with x along a and y in the plane of a and b.", "The first three moduli are a polycrystal's, as Hill's means of Reuss's and Voigt's bounds, and they give the sound speeds and the Debye temperature. The hydrostatic bulk modulus is a single crystal's, in the limit of zero pressure. The minimum conductivity is Cahill's estimate of what vibrations alone would carry in the same solid fully disordered, at high temperature, and isn't the crystal's.", "An elastically stable crystal can still have unstable vibrations.", "The values leave out spin–orbit coupling.", "The remaining notes are on the crystal's structure and ground state.", "The gap in r²SCAN is typically 20 to 30% too narrow, by our tests."], "caution": "Some of these results are doubtful; see the notes after them.", "values": {"bulk_modulus_GPa": 110, "shear_modulus_GPa": 36.4, "young_modulus_GPa": 98.2, "poisson_ratio": 0.35, "elastically_stable": true, "elastic_constants_GPa": {"C11": 118, "C12": 102, "C13": 70.3, "C33": 310, "C44": 63.2, "C66": 29.3, "C16": -6.1}, "density_g_per_cm3": 5.53, "hydrostatic_bulk_modulus_GPa": 105, "bulk_modulus_bounds_GPa": [105, 115], "shear_modulus_bounds_GPa": [21.4, 51.4], "universal_anisotropy_index": 7.1, "bulk_over_shear_modulus": 3.02, "young_moduli_along_x_y_z_GPa": [24.8, 24.8, 265], "linear_compressibilities_along_x_y_z_per_TPa": [4.1, 4.1, 1.37], "longitudinal_sound_speed_km_per_s": 5.35, "transverse_sound_speed_km_per_s": 2.56, "mean_sound_speed_km_per_s": 2.88, "debye_temperature_K": 347, "minimum_lattice_thermal_conductivity_W_per_m_K": 0.95}, "measured": ["Measured on SnO2 (P42/mnm): Debye temperature 570 K.", "Measured on SnO2 (P42/mnm): Debye temperature 555 K (single crystal, from elastic constants, from ultrasonic elastic constants).", "Measured on SnO2 (P42/mnm): Poisson's ratio 0.29 (single crystal, Voigt-Reuss-Hill average of ultrasonic elastic constants).", "Measured on SnO2 (P42/mnm): Poisson's ratio 0.29 (298 K).", "Measured on SnO2 (P42/mnm): Young's modulus 262 GPa (single crystal, Voigt-Reuss-Hill average of ultrasonic elastic constants).", "Measured on SnO2 (P42/mnm): Young's modulus 263 GPa (298 K).", "Measured on SnO2 (P42/mnm): Young's modulus 233 GPa.", "Measured on SnO2 (cassiterite (rutile structure), P42/mnm): bulk modulus 212.3 GPa (298 K, adiabatic).", "Measured on SnO2 (rutile, P42/mnm): bulk modulus 212.3 GPa.", "Measured on SnO2 (P42/mnm): bulk modulus 212.3 GPa (single crystal, 298 K, ultrasonic pulse superposition).", "Measured on SnO2 (P42/mnm): density 6.99 g/cm³.", "Measured on SnO2 (tetragonal, P42/mnm): density 6.9 g/cm³.", "Measured on SnO2 (tetragonal, P42/mnm): density 6.85 g/cm³ (298 K).", "Measured on SnO2 (rutile, P42/mnm): longitudinal speed of sound 7.14 km/s (polycrystal).", "Measured on SnO2 (cassiterite, P42/mnm): longitudinal speed of sound 6.95 km/s.", "Measured on SnO2 (P42/mnm): longitudinal speed of sound 7.05 km/s.", "Measured on SnO2 (P42/mnm): mean speed of sound 4.184 km/s (polycrystal, ultrasonic).", "Measured on SnO2 (P42/mnm): mean speed of sound 4.252 km/s (single crystal, Voigt-Reuss-Hill average of ultrasonic elastic constants).", "Measured on SnO2 (cassiterite (rutile structure), P42/mnm): shear modulus 101.8 GPa (298 K, isotropic average).", "Measured on SnO2 (P42/mnm): shear modulus 98 GPa (polycrystal, 293 K).", "Measured on SnO2 (P42/mnm): shear modulus 101.7 GPa.", "Measured on SnO2 (cassiterite, P42/mnm): transverse speed of sound 3.4 km/s (mean value for mineral).", "Measured on SnO2 (P42/mnm): transverse speed of sound 3.81 km/s.", "Measured on SnO2 (rutile, P42/mnm): transverse speed of sound 3.75 km/s (polycrystal)."], "structure": {"cell": {"a": 10.655, "c": 3.19}, "sites": [["Sn", "8h", 0.1505, 0.334, 0], ["O", "8h", 0.0412, 0.6599, 0], ["O", "8h", 0.2903, 0.6566, 0]], "relaxed_in": "r²SCAN", "starting_structure": "a calculated one from the Materials Project"}, "ground_state": {"method": "r²SCAN", "program": "dft", "energy_above_hull_meV_per_atom": 107, "magnetic_order": "none"}, "notes_on_the_results": {"notes": ["The crystal is so anisotropic that its polycrystal's shear modulus, and what follows from that, is only a rough guide.", "The remaining notes are on the crystal's structure and ground state.", "The crystal lies 107 meV per atom above another structure of this formula, one from the Materials Project in space group P4_2/mnm."]}, "run_times": {"this_property": ["r²SCAN relaxation in a fixed cell for the elastic constants, 4 runs (12 atoms, 96 k-points): from 11 s to 27 s (both of those: 5 steps) on 16 vCPUs (Intel Xeon), summing to 69 s.", "r²SCAN relaxation in a fixed cell for the elastic constants (12 atoms, 96 k-points, 3 steps): 14 s on 4 vCPUs (Intel Xeon).", "Together these used 19 vCPU-minutes."]}}